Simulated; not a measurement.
{"material": "amorphous Ge₅₀Se₅₀", "family": "selector and phase-change alloys", "design": {"base": "Se", "second": "Ge", "second_percent": 50, "third": null, "third_percent": 0, "fourth": null, "fourth_percent": 0}, "nominal_atomic_percent": {"Ge": 50.0, "Se": 50.0}, "method": "One cell of this glass, which learned potentials quenched from the melt and DFT then relaxed. One cell's values scatter about the glass's. The melts were cooled under a load, which was chosen to bring six trial glasses near their measured densities. So fast a quench leaves more disorder than a real glass has, and the composition may really crystallise or unmix. VASP then calculated the cells in r²SCAN+rVV10 at one k-point, without spin. A cell counts as relaxed if no force is over 0.15 eV/Å. A learned potential proposes how the ions follow a strain or a field, and directions in which it slides are pinned. That can leave one cell's modulus a fifth too high. The moduli are Voigt's averages, an upper bound. Neighbours are counted within 0.4 Å of the sum of their covalent radii but not across four-membered rings, and their means are over the atoms. The mean bond length averages each kind of bond's median. The formation energy is from the elements' crystals and molecules, whose runs had their own cutoff and k-meshes, with no correction. The electrons' responses are plain r²SCAN's. The spectrum is of independent electrons on a finer mesh, with the empty bands raised by HSE06's shift. Tauc's line is fitted where α is 100,000 to 400,000 per cm. The index is at 1550 nm, from that spectrum alone. The index leaves out the defects' absorption, below the Tauc gap or under 0.25 eV in r²SCAN. A nearly gapless cell's index can be a fifth from the others'.", "check_against_measurements": {"summary": "Against measurements on chalcogenide films and glasses, this method's mean error, and its root-mean-square error in a change, were: density 3% low and 4% (32 cases, and 1 with no value); Young's modulus 14% low and 20% (32 cases); index 7% high and 11% (18 cases); dielectric constant κ 4% high and 24% (8 cases, and 2 with no value); Tauc gap 22% low and 29% (27 cases). Over amorphous materials of all sorts, they were 1% high and 2% for 50 bond lengths, and 1% high and 13% for 53 coordination numbers. Between like materials the Tauc gap did no better than predicting no change. There were too few cases to judge dielectric constant κ. No formation energy or thermal conductivity was compared.", "properties": {"density": {"bar": "met", "least_change_taken_as_resolved": "10%"}, "Young's modulus": {"bar": "missed, with an error in a change of 20%, against a bar of 13% and 44% for predicting no change", "least_change_taken_as_resolved": "22%"}, "refractive index": {"bar": "missed, with an error in a change of 11%, against a bar of 3.5% and 22% for predicting no change", "least_change_taken_as_resolved": "13%"}, "mean bond length": {"bar": "missed, with an error in a change of 2.7% among films, against a bar of 2% and 22% for predicting no change", "least_change_taken_as_resolved": "4%"}, "mean coordination number": {"bar": "missed, with an error in a change of 13% (15% among films), against a bar of 10% and 69% for predicting no change", "least_change_taken_as_resolved": "17%"}}, "failed": {"Tauc gap, between like materials": "an error in a change of 29%, against a bar of 9% and 24% for predicting no change"}}, "atoms_in_the_cell": {"Ge": 50, "Se": 50}, "density_g_per_cm3": 4.782, "youngs_modulus_gpa": 35.489, "mean_coordination": 2.96, "mean_bond_length_angstrom": 2.464, "formation_energy_ev_per_atom": -0.12, "static_dielectric_constant": 18.406, "refractive_index": 3.618, "tauc_gap_ev": 0.816, "bulk_modulus_gpa": 26.006, "shear_modulus_gpa": 13.944, "electronic_dielectric_constant": 10.905, "hse06_gap_between_levels_at_gamma_ev": 0.774, "failures": [], "structure_from_the_learned_potential": {"cubic_cell_side_angstrom": 13.823, "positions_angstrom": {"Ge": [[12.688, 3.23, 12.186], [4.424, 2.598, 8.964], [0.884, 13.804, 8.729], [6.871, 11.845, 12.557], [2.753, 6.262, 4.917], [11.634, 12.353, 6.452], [11.138, 7.258, 11.575], [2.78, 11.134, 12.74], [8.1, 9.027, 10.505], [11.866, 2.852, 5.115], [7.295, 4.801, 7.493], [9.605, 3.309, 9.629], [5.742, 1.174, 10.44], [11.489, 10.008, 5.484], [0.849, 0.407, 4.391], [11.39, 11.663, 10.092], [3.936, 4.769, 3.302], [5.137, 11.914, 9.038], [5.96, 12.881, 2.129], [3.298, 13.154, 7.81], [4.827, 7.444, 5.558], [12.433, 7.967, 1.395], [4.897, 10.914, 11.286], [11.606, 1.326, 7.089], [13.525, 4.747, 5.315], [4.572, 5.007, 13.396], [13.451, 8.405, 5.442], [8.706, 6.657, 11.163], [10.259, 0.764, 12.928], [6.09, 10.334, 7.449], [8.813, 6.294, 1.544], [13.259, 10.692, 12.446], [13.305, 7.385, 8.462], [13.03, 5.669, 11.783], [13.05, 1.646, 10.216], [2.044, 9.967, 2.311], [11.419, 13.414, 3.189], [2.158, 7.797, 12.758], [8.44, 9.962, 8.132], [9.138, 1.504, 5.602], [2.567, 1.776, 12.242], [0.303, 0.474, 0.618], [3.412, 0.85, 3.827], [4.366, 2.426, 0.256], [5.176, 11.055, 5.299], [6.746, 5.838, 5.208], [7.786, 0.349, 13.128], [6.969, 5.783, 12.977], [1.141, 7.613, 3.549], [8.397, 9.392, 4.252]], "Se": [[6.985, 13.411, 9.246], [9.747, 3.485, 4.295], [1.37, 9.472, 11.248], [5.957, 3.831, 4.26], [5.051, 8.224, 7.786], [10.881, 0.394, 10.593], [4.951, 9.148, 3.861], [10.625, 9.989, 3.247], [7.645, 7.865, 0.218], [1.049, 8.746, 7.36], [4.39, 6.326, 1.575], [8.937, 10.857, 11.832], [11.562, 8.573, 9.553], [3.611, 13.152, 1.846], [11.736, 13.276, 0.511], [2.303, 2.872, 10.048], [0.797, 0.048, 12.049], [7.375, 0.898, 1.587], [12.18, 6.481, 6.408], [8.674, 6.8, 3.935], [5.805, 8.688, 10.959], [1.807, 4.695, 6.452], [9.664, 12.011, 8.179], [0.585, 5.837, 9.828], [5.189, 4.861, 8.664], [0.341, 1.29, 6.685], [3.385, 6.153, 11.625], [11.431, 9.04, 13.18], [3.503, 9.149, 0.386], [0.122, 10.773, 0.979], [4.22, 1.406, 6.933], [12.929, 1.745, 3.219], [8.006, 2.493, 7.659], [13.27, 11.793, 8.258], [4.211, 13.798, 11.717], [2.825, 2.894, 2.278], [11.044, 5.892, 1.006], [9.571, 8.63, 6.478], [6.62, 12.722, 4.417], [6.695, 10.96, 0.999], [11.845, 3.392, 8.521], [0.401, 6.517, 13.781], [2.967, 11.875, 5.762], [0.319, 2.97, 0.156], [7.177, 2.342, 11.89], [9.121, 5.78, 8.819], [10.484, 3.111, 13.134], [7.766, 4.297, 0.901], [13.501, 12.164, 4.029], [0.038, 5.507, 3.094]]}}, "structure_relaxed_by_dft": {"cubic_cell_side_angstrom": 13.807, "positions_angstrom": {"Ge": [[12.644, 3.235, 12.184], [4.351, 2.611, 8.907], [0.911, 13.795, 8.745], [6.808, 11.918, 12.391], [2.874, 6.328, 4.925], [11.592, 12.371, 6.457], [11.156, 7.274, 11.591], [2.767, 11.167, 12.743], [8.075, 9.047, 10.437], [11.366, 3.086, 5.088], [7.296, 4.743, 7.495], [9.539, 3.223, 9.607], [5.668, 1.207, 10.366], [11.575, 9.997, 5.489], [0.741, 0.496, 4.387], [11.371, 11.718, 10.108], [3.958, 4.757, 3.324], [5.076, 11.903, 8.921], [5.832, 12.879, 2.032], [3.219, 13.096, 7.667], [4.992, 7.47, 5.412], [12.5, 7.943, 1.473], [4.845, 10.882, 11.184], [11.517, 1.293, 7.122], [0.018, 4.466, 5.638], [4.595, 5.082, 13.406], [13.546, 8.4, 5.472], [8.73, 6.716, 11.141], [10.207, 0.791, 12.867], [6.169, 10.366, 7.347], [8.893, 6.23, 1.62], [13.166, 10.743, 12.478], [13.332, 7.406, 8.474], [13.02, 5.664, 11.783], [13.033, 1.772, 10.166], [1.98, 9.893, 2.356], [11.337, 13.542, 3.394], [2.107, 7.824, 12.752], [8.475, 9.957, 8.08], [9.189, 1.075, 5.472], [2.509, 1.782, 12.217], [0.183, 0.486, 0.677], [3.323, 0.762, 3.85], [4.32, 2.45, 0.247], [5.293, 11.045, 5.166], [6.808, 5.749, 5.198], [7.737, 0.406, 13.02], [7.001, 5.925, 12.958], [1.157, 7.543, 3.555], [8.527, 9.122, 4.35]], "Se": [[6.949, 13.399, 9.254], [9.336, 2.668, 3.74], [1.31, 9.506, 11.25], [5.964, 3.769, 4.214], [5.173, 8.225, 7.655], [10.882, 0.448, 10.528], [5.163, 9.145, 3.707], [10.651, 9.872, 3.262], [7.775, 7.896, 0.382], [1.111, 8.795, 7.437], [4.384, 6.352, 1.619], [8.893, 10.841, 11.801], [11.614, 8.609, 9.611], [3.479, 13.099, 1.808], [11.573, 13.301, 0.556], [2.266, 2.951, 10.029], [0.745, 0.05, 12.103], [7.159, 0.954, 1.459], [12.36, 6.463, 6.443], [8.906, 6.5, 4.066], [5.791, 8.675, 10.977], [2.196, 4.959, 6.692], [9.644, 12.03, 8.178], [0.631, 5.873, 9.858], [5.231, 4.843, 8.724], [0.285, 1.343, 6.706], [3.374, 6.198, 11.625], [11.416, 9.013, 13.248], [3.468, 9.135, 0.401], [0.13, 10.851, 1.019], [4.211, 1.415, 6.871], [12.74, 1.824, 3.344], [8.06, 2.472, 7.517], [13.243, 11.792, 8.279], [4.103, 13.794, 11.607], [2.83, 2.91, 2.294], [11.133, 5.84, 1.102], [9.72, 8.539, 6.583], [6.686, 12.743, 4.269], [6.514, 10.993, 0.834], [11.796, 3.456, 8.569], [0.424, 6.481, 13.794], [3.07, 11.834, 5.559], [0.208, 2.987, 0.253], [7.086, 2.411, 11.813], [9.111, 5.755, 8.86], [10.398, 3.143, 13.031], [7.742, 4.343, 0.855], [13.444, 12.194, 4.086], [0.072, 5.402, 3.36]]}}, "run_times": ["melt and quench on a learned NEP in LAMMPS, and an anneal on PET-MAD-S 1.6, 6 runs (100 atoms): 1,397 to 1,467 s each on 4 vCPUs (AMD EPYC).", "r²SCAN+rVV10 relaxation in VASP, 6 runs (100 atoms): 383 to 1,181 s each on 16 vCPUs (AMD EPYC, Intel Xeon).", "r²SCAN response to a field in VASP, 4 runs (100 atoms): 1,326 to 2,323 s each on 16 vCPUs (AMD EPYC, Intel Xeon).", "r²SCAN+rVV10 force constants in VASP, 4 runs (100 atoms): 348 to 622 s each on 16 vCPUs (AMD EPYC, Intel Xeon).", "r²SCAN+rVV10 elastic constants in VASP, 6 runs (100 atoms): 581 to 1,309 s each on 16 vCPUs (Intel Xeon).", "HSE06 levels in VASP, 4 runs (100 atoms): 147 to 205 s each on 16 vCPUs (AMD EPYC, Intel Xeon).", "r²SCAN optical spectrum in VASP, 4 runs (100 atoms): 354 to 462 s each on 16 vCPUs (AMD EPYC, Intel Xeon)."]}